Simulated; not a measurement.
{"formula": "Cs2Li2P2S6", "space_group": "C2/m", "property": "relaxed structure and formation energy", "method": {"name": "r²SCAN+rVV10", "program": "dft"}, "notes": ["The hull is built from a list of measured and predicted phases of these elements, in the same method. Most of those were relaxed by a learned potential and then loosely by DFT, which in a few left the potential's cell as it was.", "A label such as S1 counts that element's sites, in the structure's order.", "The formation energy is relative to bcc Cs, bcc Li, black P (measured enthalpies usually start from red P or else from white P, which lies higher) and orthorhombic S₈.", "Our list of phases has no other structure of this formula, so none was compared.", "The gap in r²SCAN+rVV10 is typically 20 to 30% too narrow, by our tests."], "values": {"formation_energy_eV_per_atom": -1.063, "energy_above_hull_meV_per_atom": 35, "cohesive_energy_eV_per_atom": 3.59, "band_gap_eV": 2.93, "gap_is_direct": false, "least_direct_gap_eV": 3.11, "density_g_per_cm3": 2.75, "volume_Å3_per_atom": 26.87, "magnetic_order": "none", "dimensions_of_bonding": 3, "is_polar": false, "nearest_neighbours_Å": {"P–S": 2.03, "Li–S": 2.43, "Cs–S": 3.52}, "neighbours": {"Cs": "9 S at 3.52 to 3.81 Å and 2 Li at 3.77 Å", "Li": "4 S (2 at 2.43 and 2 at 2.51 Å) [LiS₄, with angles of 84, 105, 113 and 164°]", "P": "3 S (2 at 2.03 and 1 at 2.04 Å) and 1 P at 2.27 Å", "S1": "1 P at 2.04 Å, 2 Li at 2.51 Å and 3 Cs (2 at 3.73 and 1 at 3.75 Å)", "S2": "1 P at 2.03 Å, 1 Li at 2.43 Å and 3 Cs (1 at 3.52, 1 at 3.53 and 1 at 3.81 Å)"}, "shortest_distances_of_other_pairs_Å": {"Li–Li": 2.76, "Cs–P": 4.14}, "lowest_mixture_of_other_formulas": [{"formula": "Cs4P2S6", "space_group": "P2_1/c", "share_of_atoms": 0.5, "formation_energy_eV_per_atom": -1.159, "structure_is_by_analogy": true}, {"formula": "Li4P2S6", "space_group": "P-3m1", "share_of_atoms": 0.5, "formation_energy_eV_per_atom": -1.036}], "energy_above_that_mixture_meV_per_atom": 35}, "structure": {"cell": {"a": 12.69, "b": 7.207, "c": 7.14, "beta": 99.03}, "sites": [["Cs", "4i", 0.1664, 0, 0.736], ["Li", "4g", 0, 0.3087, 0], ["P", "4i", 0.4816, 0, 0.6502], ["S", "4i", 0.3777, 0, 0.1671], ["S", "8j", 0.0975, 0.2607, 0.3172]], "relaxed_in": "r²SCAN+rVV10", "before_relaxation": {"source": "a calculated one from the Alexandria database", "space_group": "C2/m", "cell": {"a": 13.336, "b": 7.433, "c": 7.282, "beta": 95.87}, "sites": [["Cs", "4i", 0.1683, 0, 0.7041], ["Li", "4g", 0, 0.315, 0], ["P", "4i", 0.4826, 0, 0.6514], ["S", "4i", 0.3848, 0, 0.1803], ["S", "8j", 0.0932, 0.2678, 0.3068]]}}, "notes_on_the_results": {"notes": ["DFT reaches this structure both by itself and after a learned potential has taken the relaxation's first steps. No distortion of lower symmetry was looked for, except any that an order of spins or orbitals brings, so the crystal may be unstable against one.", "Through its 4 S, Li shares edges with 1 Li and 2 P. Through its 3 S, P shares edges with 2 Li. That count leaves out Cs.", "No moments survive from a start with parallel spins.", "The band gap is indirect, from a point near k = (0.41, 0, 0.07) to a point near k = (0.62, 0, −0.5). The least direct gap lies at a point near k = (0.46, 0, 0.43). Here k is in the reciprocal axes of the conventional cell."], "on_the_method": {"known_error": "On compounds with a large volume per atom in our tests, it missed measured formation enthalpies by 0.06 eV per atom and volumes by 1.7% on average. Its competing phases and elements may have used any of our builds. Put on one zero, their energies agreed within 0.13 meV per atom in nine of ten, but about one magnetic run in fifty ended in another state."}}, "run_times": {"relaxation_and_ground_state": ["The learned potential PET-MAD, first guess at the structure, which DFT may not use (12 atoms): 7 s on 4 vCPUs (AMD EPYC).", "r²SCAN+rVV10 single point, 2 runs (12 atoms, spin-polarised): 21 s (36 k-points) and 22 s (30 k-points) on 4 vCPUs (Intel Xeon).", "r²SCAN+rVV10 single point (12 atoms, 120 k-points): 7 s on 16 vCPUs (Intel Xeon).", "r²SCAN+rVV10 relaxation, 2 runs (12 atoms): 5 s (24 k-points, 2 steps) and 8 s (36 k-points, 7 steps) on 16 vCPUs (Intel Xeon).", "r²SCAN+rVV10 relaxation (12 atoms, 18 k-points, 8 steps): 23 s on 4 vCPUs (Intel Xeon).", "r²SCAN+rVV10 single point with band energies, 3 runs (12 atoms, 36 k-points): from 5 s (bands at 76 k-points) to 10 s (bands at 47 k-points) on 16 vCPUs, summing to 24 s.", "r²SCAN+rVV10 single point with band energies (12 atoms, 36 k-points, bands at 10 k-points): 13 s on 4 vCPUs (Intel Xeon).", "Together these used 17 vCPU-minutes."]}}